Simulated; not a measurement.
{"formula": "V3MoB4", "space_group": "Pmm2", "property": "optical response and colour of a metal", "method": {"name": "r²SCAN", "program": "dft", "known_error": "In our tests on 21 metals, its reflectance near 633 nm missed the measured one by 4 percentage points in the median, but by 19 to 28 in copper, TiN and AuAl₂, and in an earlier test by 38 in VN."}, "notes": ["The spectrum is that of independent particles, without local fields or spin–orbit coupling. The free electrons' damping isn't calculated, but taken as 0.1 eV. The transitions between bands are smeared by 0.1 eV, and their lifetimes, which would smooth peaks and dips, are left out.", "A reflectance is a flat surface's at normal incidence, and the colour is that of its mirror reflection in daylight. They and ε are means over polarisations. The film is free-standing and has that mean ε, and the sunlight is AM1.5G. The sphere is far smaller than the wavelength, and a value for a range is a mean over photon energy.", "The lowest plasmon is taken as the first energy at which ε₁ rises through zero with an ε₂ under 2, or under 5 if that zero is sharp."], "values": {"unscreened_plasma_energy_of_free_electrons_eV": 4.7, "least_unscreened_plasma_energy_over_polarisations_eV": 3.93, "polarisation_of_plasmon_and_onset": "along c", "lowest_plasmon_eV": null, "interband_onset_eV": null, "reflectance_percent": {"450 nm": 46, "550 nm": 52, "633 nm": 57, "650 nm": 58}, "permittivity_at_633_nm": {"ε1": -1.4, "ε2": 23}, "interband_ε2": {"0.5 eV": 46, "0.75 eV": 33, "1 eV": 32, "1.25 eV": 36, "1.5 eV": 30, "2 eV": 22, "3 eV": 16, "5 eV": 14}, "plasmonic_quality_−ε1/ε2_at_633_nm": 0.06, "colour_CIELAB": {"L*": 78, "a*": 3, "b*": 7, "C*": 8}, "sunlight_absorbed_by_an_opaque_piece_percent": 42, "daylight_through_a_10_nm_film_percent": 24, "width_of_hyperbolic_range_eV": 0.0, "absorption_of_a_small_sphere_in_water_um2_per_um3": {"400 to 700 nm": 13, "700 to 1350 nm": 4.5}, "mean_interband_ε2_from_800_to_2500_nm": 34}, "structure": {"cell": {"a": 2.993, "b": 3.07, "c": 8.113}, "sites": [["V", "1a", 0, 0, 0], ["V", "1b", 0, 0.5, 0.4912], ["V", "1c", 0.5, 0, 0.2877], ["Mo", "1d", 0.5, 0.5, 0.7905], ["B", "1a", 0, 0, 0.6964], ["B", "1b", 0, 0.5, 0.2067], ["B", "1c", 0.5, 0, 0.5712], ["B", "1d", 0.5, 0.5, 0.0833]], "relaxed_in": "r²SCAN", "starting_structure": "a guess, made by putting other elements into another crystal's structure, and relaxing or resizing it with learned potentials"}, "ground_state": {"method": "r²SCAN", "program": "dft", "energy_above_hull_meV_per_atom": 0, "magnetic_order": "none"}, "notes_on_the_results": {"notes": ["The free electrons' plasma energy is 4.70 eV (4.5 along a, 3.9 along b and 5.6 along c). The plasmon is given for light polarised along c, where the crystal conducts best. That polarisation's ε₁ first rises through zero at 1.42 eV, but with an ε₂ of 26 that is too damped to count as a plasmon. That polarisation has no plasmon up to 24 eV.", "For light polarised along c, the ε₂ of the transitions between bands is already over 1 at 0.3 eV, the lowest energy that is looked at, so no onset is given.", "At 633 nm, by axis, ε is −5.7 + 20i along a, 0.05 + 24i along b and 1.4 + 24i along c. Depending on the polarisation, it reflects 60% along a, 57% along b and 55% along c, a contrast of 4 points by the unrounded values.", "The absorption of a small sphere of it in water has no strong, clear peak between 0.5 and 5 eV, but rises to 39 μm² per μm³ by 5 eV. The sphere's plasmon needs ε₁ near −3.5 and a small ε₂.", "From 0.77 eV to 2.54 eV, ε₁ is negative for one polarisation and positive for another, and that is the widest of several such stretches. But to count as hyperbolic it has to be larger in size than ε₂ in both, and no such range is 0.05 eV wide. Within that stretch it comes nearest at 1.01 eV, where ε is 0.99 + 39i along a, 14 + 36i along b and −12 + 29i along c."]}, "run_times": {"this_property": ["r²SCAN single point with independent-particle optics (8 atoms, 792 k-points, 396-point k-mesh for the optics, 82 bands, k·p interpolation between the k-points): 66 s on 4 vCPUs (AMD EPYC)."]}}